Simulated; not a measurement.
{"material": "amorphous Al₇₁Lu₁₄Mg₁₀La₅ oxide", "family": "amorphous high-κ oxides", "design": {"base": "Al", "second": "Mg", "second_percent": 10, "third": "Lu", "third_percent": 14, "fourth": "La", "fourth_percent": 5, "nitrogen": 0}, "nominal_atomic_percent": {"Al": 28.98, "La": 2.04, "Lu": 5.71, "Mg": 4.08, "O": 59.18}, "method": "One cell of this glass, which learned potentials quenched from the melt and DFT then relaxed. One cell's values scatter about the glass's. Springs kept the hot anions from pairing. So fast a quench leaves more disorder than a real glass has, and the composition may really crystallise or unmix. VASP then calculated the cells in r²SCAN+rVV10 at one k-point, without spin. A cell counts as relaxed if no force is over 0.15 eV/Å. A learned potential proposes how the ions follow a strain or a field, and directions in which it slides are pinned. That can leave one cell's modulus a fifth too high. The moduli are Voigt's averages, an upper bound. Neighbours are counted within 1.32 times the cation's usual distance to its three nearest anions, and their means are over the cations. The mean bond length averages each kind of bond's median. The formation energy is from the elements' crystals and molecules, whose runs had their own cutoff and k-meshes, with no correction. The electrons' responses are plain r²SCAN's. The spectrum is of independent electrons on a finer mesh, with the empty bands raised by HSE06's shift. Tauc's line is fitted where α is 30,000 to 200,000 per cm, and no gap is given where it ends well below the cells' lowest transitions. The index is at 633 nm, from ε∞ in a finite field, with that spectrum's dispersion.", "check_against_measurements": {"summary": "Against measurements on dense films and bulk glasses of oxides and oxynitrides, this method's mean error, and its root-mean-square error in a change, were: density 1% low and 5% (45 cases); Young's modulus 18% low and 21% (29 cases); index 1% high and 3% (34 cases); dielectric constant κ 3% low and 37% (76 cases); Tauc gap 13% low and 23% (31 cases, and 1 with no value). Over amorphous materials of all sorts, they were 1% high and 2% for 50 bond lengths, and 1% high and 13% for 53 coordination numbers. No formation energy or thermal conductivity was compared.", "properties": {"density": {"bar": "met", "least_change_taken_as_resolved": "12%"}, "Young's modulus": {"bar": "missed, with an error in a change of 21% (23% among films), against a bar of 11% and 64% for predicting no change", "least_change_taken_as_resolved": "26%"}, "refractive index": {"bar": "missed, with an error in a change of 4.1% among films, against a bar of 3.5% and 19% for predicting no change", "least_change_taken_as_resolved": "7%"}, "dielectric constant κ": {"bar": "missed, with an error in a change of 37% (45% among films), against a bar of 15% and 90% for predicting no change", "least_change_taken_as_resolved": "57%"}, "Tauc gap": {"bar": "missed, with an error in a change of 23%, against a bar of 9% and 39% for predicting no change", "least_change_taken_as_resolved": "26%"}, "mean bond length": {"bar": "missed, with an error in a change of 2.7% among films, against a bar of 2% and 22% for predicting no change", "least_change_taken_as_resolved": "4%"}, "mean coordination number": {"bar": "missed, with an error in a change of 13% (15% among films), against a bar of 10% and 69% for predicting no change", "least_change_taken_as_resolved": "17%"}}}, "atoms_in_the_cell": {"Al": 28, "La": 2, "Lu": 6, "Mg": 4, "O": 58}, "density_g_per_cm3": 4.309, "youngs_modulus_gpa": 119.972, "mean_coordination": 4.675, "mean_bond_length_angstrom": 1.954, "formation_energy_ev_per_atom": -3.289, "static_dielectric_constant": 9.529, "refractive_index": 1.726, "tauc_gap_ev": 5.846, "bulk_modulus_gpa": 101.258, "shear_modulus_gpa": 46.053, "electronic_dielectric_constant": 2.928, "hse06_gap_between_levels_at_gamma_ev": 4.869, "failures": [], "structure_from_the_learned_potential": {"cubic_cell_side_angstrom": 10.631, "positions_angstrom": {"Al": [[7.976, 9.788, 1.982], [7.464, 7.055, 6.182], [2.836, 7.027, 7.628], [4.82, 2.163, 9.298], [10.305, 3.078, 10.525], [4.606, 9.496, 3.132], [4.469, 5.577, 5.588], [0.321, 6.988, 9.004], [0.877, 1.049, 0.994], [5.761, 3.72, 3.391], [8.185, 6.15, 8.8], [1.676, 5.01, 4.012], [1.227, 10.059, 3.687], [4.062, 9.886, 0.061], [1.063, 9.627, 8.88], [7.453, 9.844, 4.928], [2.887, 3.29, 6.368], [8.248, 2.438, 5.107], [6.281, 7.956, 10.508], [0.554, 2.411, 4.607], [10.286, 6.005, 0.717], [1.272, 8.753, 0.944], [5.462, 5.018, 7.948], [3.253, 6.967, 1.86], [8.768, 9.176, 9.478], [4.228, 5.541, 10.202], [5.696, 1.291, 1.701], [2.155, 1.585, 9.074]], "La": [[2.79, 10.399, 6.289], [6.687, 6.659, 2.812]], "Lu": [[5.497, 1.828, 6.154], [10.33, 4.834, 6.589], [9.601, 1.239, 7.358], [8.119, 1.347, 10.452], [10.04, 7.515, 3.861], [9.057, 3.861, 2.25]], "Mg": [[3.011, 1.976, 3.315], [6.322, 10.083, 7.891], [6.612, 4.101, 0.072], [2.652, 7.795, 4.467]], "O": [[0.155, 4.392, 0.984], [3.083, 5.661, 0.785], [6.95, 4.996, 8.893], [1.092, 0.522, 8.053], [7.929, 0.789, 5.687], [6.678, 2.967, 4.663], [5.369, 9.222, 9.705], [7.301, 8.801, 6.369], [4.798, 3.974, 9.593], [2.327, 8.602, 8.306], [9.944, 1.786, 1.172], [5.991, 9.997, 3.992], [9.541, 2.697, 3.979], [5.66, 6.363, 0.287], [7.692, 7.761, 9.424], [5.997, 6.12, 6.55], [0.097, 5.507, 4.668], [3.175, 2.44, 7.981], [8.567, 9.3, 3.589], [0.502, 8.951, 2.446], [10.269, 8.615, 8.708], [3.069, 9.739, 3.99], [8.954, 3.135, 6.545], [3.591, 0.749, 9.801], [1.771, 0.694, 2.409], [9.725, 2.249, 9.091], [8.088, 6.763, 4.59], [4.676, 4.019, 6.681], [1.08, 10.182, 10.561], [0.726, 7.296, 0.123], [5.943, 2.023, 0.121], [6.829, 8.547, 1.429], [1.385, 2.299, 10.435], [1.247, 6.153, 7.805], [4.088, 6.176, 8.554], [8.893, 9.851, 0.436], [3.555, 7.165, 6.036], [8.228, 10.574, 8.588], [3.479, 1.954, 5.3], [1.576, 3.33, 3.488], [1.019, 3.068, 6.249], [8.787, 6.354, 7.185], [4.904, 10.476, 6.618], [6.05, 1.658, 8.169], [2.049, 6.499, 3.106], [0.946, 8.667, 4.945], [2.776, 4.829, 5.392], [4.43, 7.732, 2.947], [4.803, 2.427, 2.696], [5.066, 5.205, 3.972], [7.357, 0.81, 1.904], [3.026, 8.545, 0.836], [8.459, 3.502, 0.226], [9.229, 6.272, 2.061], [0.772, 0.704, 4.88], [6.887, 4.312, 2.17], [9.707, 5.875, 9.624], [4.641, 10.497, 1.631]]}}, "structure_relaxed_by_dft": {"cubic_cell_side_angstrom": 10.62, "positions_angstrom": {"Al": [[7.984, 9.796, 1.957], [7.447, 7.045, 6.175], [2.841, 7.002, 7.622], [4.808, 2.157, 9.271], [10.303, 3.078, 10.487], [4.584, 9.514, 3.139], [4.463, 5.569, 5.577], [0.354, 6.991, 9.0], [0.857, 1.053, 1.012], [5.751, 3.734, 3.368], [8.187, 6.144, 8.791], [1.674, 5.003, 4.009], [1.193, 10.056, 3.721], [4.047, 9.871, 0.065], [1.078, 9.615, 8.905], [7.415, 9.846, 4.909], [2.893, 3.275, 6.366], [8.236, 2.439, 5.085], [6.274, 7.952, 10.492], [0.553, 2.397, 4.613], [10.283, 5.998, 0.713], [1.271, 8.739, 0.978], [5.464, 5.0, 7.935], [3.273, 6.943, 1.869], [8.772, 9.162, 9.453], [4.223, 5.522, 10.195], [5.686, 1.291, 1.698], [2.155, 1.589, 9.071]], "La": [[2.785, 10.339, 6.303], [6.689, 6.659, 2.79]], "Lu": [[5.51, 1.801, 6.113], [10.328, 4.823, 6.604], [9.648, 1.217, 7.286], [8.087, 1.362, 10.372], [10.022, 7.501, 3.871], [9.048, 3.833, 2.229]], "Mg": [[3.01, 1.98, 3.309], [6.323, 10.064, 7.883], [6.605, 4.095, 0.058], [2.656, 7.789, 4.452]], "O": [[0.165, 4.385, 0.968], [3.1, 5.617, 0.816], [6.946, 4.998, 8.879], [1.122, 0.502, 8.057], [7.893, 0.796, 5.672], [6.68, 2.991, 4.635], [5.358, 9.215, 9.697], [7.276, 8.794, 6.341], [4.801, 3.966, 9.573], [2.318, 8.558, 8.328], [9.912, 1.794, 1.15], [5.938, 10.087, 4.016], [9.537, 2.661, 3.965], [5.648, 6.366, 0.297], [7.688, 7.754, 9.415], [5.983, 6.112, 6.538], [0.093, 5.492, 4.663], [3.177, 2.456, 7.989], [8.525, 9.296, 3.58], [0.482, 8.951, 2.469], [10.275, 8.607, 8.7], [3.04, 9.742, 3.987], [8.954, 3.128, 6.512], [3.584, 0.738, 9.782], [1.714, 0.718, 2.459], [9.768, 2.251, 9.035], [8.061, 6.755, 4.58], [4.685, 4.0, 6.661], [1.092, 10.17, 10.581], [0.733, 7.295, 0.133], [5.922, 2.012, 0.11], [6.821, 8.559, 1.421], [1.39, 2.289, 10.442], [1.261, 6.124, 7.807], [4.087, 6.156, 8.545], [8.895, 9.853, 0.417], [3.55, 7.16, 6.029], [8.24, 10.55, 8.544], [3.463, 1.931, 5.291], [1.571, 3.322, 3.499], [1.028, 3.053, 6.255], [8.775, 6.356, 7.17], [4.881, 10.444, 6.649], [6.058, 1.65, 8.156], [2.046, 6.494, 3.105], [0.946, 8.648, 4.971], [2.776, 4.817, 5.389], [4.427, 7.746, 2.967], [4.795, 2.435, 2.689], [5.051, 5.218, 3.948], [7.352, 0.821, 1.882], [3.026, 8.52, 0.85], [8.452, 3.511, 0.176], [9.225, 6.269, 2.061], [0.704, 0.685, 4.943], [6.876, 4.31, 2.14], [9.713, 5.881, 9.606], [4.614, 10.496, 1.631]]}}, "run_times": ["melt and quench on the learned potential PET-MAD-S 1.6 (with VASP's single points, to correct its pressure), 6 runs (98 to 103 atoms): 2,829 to 4,994 s each on 4 vCPUs (Intel Xeon).", "r²SCAN+rVV10 relaxation in VASP, 6 runs (98 to 103 atoms): 415 to 2,533 s each on 16 vCPUs (AMD EPYC, Intel Xeon).", "r²SCAN response to a field in VASP, 4 runs (98 to 103 atoms): 1,729 to 5,427 s each on 16 vCPUs (AMD EPYC).", "r²SCAN+rVV10 force constants in VASP, 4 runs (98 to 103 atoms): 649 to 817 s each on 16 vCPUs (AMD EPYC, Intel Xeon).", "r²SCAN+rVV10 elastic constants in VASP, 6 runs (98 to 103 atoms): 1,026 to 1,837 s each on 16 vCPUs (AMD EPYC).", "HSE06 levels in VASP, 4 runs (98 to 103 atoms): 223 to 255 s each on 16 vCPUs (AMD EPYC).", "r²SCAN optical spectrum in VASP, 4 runs (98 to 103 atoms): 717 to 834 s each on 16 vCPUs (AMD EPYC, Intel Xeon)."]}